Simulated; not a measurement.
{"formula": "HoRhIn", "space_group": "P-62m", "property": "optical response and colour of a metal", "method": {"name": "r²SCAN", "program": "our DFT code", "known_error": "In our tests on 21 metals, its reflectance near 633 nm missed the measured one by 4 percentage points in the median, but by 19 to 28 in copper, TiN and AuAl₂, and in an earlier test by 38 in VN."}, "notes": ["The spectrum is that of independent particles, without local fields or spin–orbit coupling. The free electrons' damping isn't calculated, but taken as 0.1 eV. The transitions between bands are smeared by 0.1 eV, and their lifetimes, which would smooth peaks and dips, are left out.", "A reflectance is a flat surface's at normal incidence, and the colour is that of its mirror reflection in daylight. They and ε are means over polarisations. The film is free-standing and has that mean ε, and the sunlight is AM1.5G. The sphere is far smaller than the wavelength, and a value for a range is a mean over photon energy. The dip is the lowest clear local minimum from 390 to 750 nm, and its place is only rough.", "The 4f electrons of Ho are held in the core, so every transition from or to them is missing.", "The lowest plasmon is taken as the first energy at which ε₁ rises through zero with an ε₂ under 2, or under 5 if that zero is sharp. The strongest peak of energy loss can lie far higher. Over 8 eV ε₁ often grazes zero, so the plasmon can be many eV wide, and another zero could have counted. Its energy hasn't been tested against measurement.", "The remaining notes are on the crystal's structure and ground state.", "A real form can lie above another if it is made at high pressure or temperature. DFT can also misrank two forms, as r²SCAN puts rutile above anatase, and hcp Co above bcc.", "Ho is calculated as trivalent, with its 4f electrons held in the core, so their moment and levels are left out. Its PAW file is pslibrary's, regenerated with an added f projector that was set by agreement with VASP."], "caution": "The crystal's structure or ground state is in some doubt; see the notes after the results.", "values": {"unscreened_plasma_energy_of_free_electrons_eV": 3.44, "least_unscreened_plasma_energy_over_polarisations_eV": 2.95, "polarisation_of_plasmon_and_onset": "along c", "lowest_plasmon_eV": 13.27, "interband_onset_eV": null, "reflectance_percent": {"450 nm": 53, "550 nm": 46, "633 nm": 47, "650 nm": 48}, "permittivity_at_633_nm": {"ε1": -0.18, "ε2": 13}, "dip_in_reflectance": {"wavelength_nm": 570, "reflectance_percent": 45}, "interband_ε2": {"0.5 eV": 102, "0.75 eV": 69, "1 eV": 35, "1.25 eV": 28, "1.5 eV": 18, "2 eV": 13, "3 eV": 14, "5 eV": 7.1}, "plasmonic_quality_−ε1/ε2_at_633_nm": 0.01, "colour_CIELAB": {"L*": 74, "a*": 1, "b*": -6, "C*": 6}, "sunlight_absorbed_by_an_opaque_piece_percent": 40, "daylight_through_a_10_nm_film_percent": 29, "width_of_hyperbolic_range_eV": 0.0, "absorption_of_a_small_sphere_in_water_um2_per_um3": {"400 to 700 nm": 17, "700 to 1350 nm": 6.2}, "mean_interband_ε2_from_800_to_2500_nm": 47}, "structure": {"cell": {"a": 7.457, "c": 3.88}, "sites": [["Ho", "3f", 0.4062, 0, 0], ["Rh", "1a", 0, 0, 0], ["Rh", "2d", "1/3", "2/3", 0.5], ["In", "3g", 0.7428, 0, 0.5]], "relaxed_in": "r²SCAN", "starting_structure": "a measured one from the Crystallography Open Database"}, "ground_state": {"method": "r²SCAN", "program": "our DFT code", "energy_above_hull_meV_per_atom": 7, "magnetic_order_without_4f_moments": "none"}, "notes_on_the_results": {"notes": ["The free electrons' plasma energy is 3.44 eV (2.9 across c and 4.3 along c). The plasmon is given for light polarised along c, where the crystal conducts best. That polarisation's ε₁ first rises through zero at 2.06 eV, but with an ε₂ of 16 that is too damped to count as a plasmon. The lowest zero that is sharp, or has little loss, is the plasmon at 13.27 eV.", "Up to 8 eV, the mean ε₂ of the transitions between bands has a local peak of 18 at 2.6 eV. For light polarised along c, the ε₂ of the transitions between bands is already over 1 at 0.3 eV, the lowest energy that is looked at, so no onset is given. A clear window, in which it stays under 1 just above the plasmon, is looked for only where the plasmon lies under 5 eV.", "At 633 nm, depending on the polarisation, it reflects 44% across c and 52% along c, a contrast of 7 points by the unrounded values.", "The absorption of a small sphere of it in water has no strong, clear peak between 0.5 and 5 eV, but rises to 71 μm² per μm³ by 5 eV. The sphere's plasmon needs ε₁ near −3.5 and a small ε₂.", "From 2.40 eV to 2.59 eV, ε₁ is negative for one polarisation and positive for another, and that is the widest of several such stretches. But to count as hyperbolic it has to be larger in size than ε₂ in both, and no such range is 0.05 eV wide. Within that stretch it comes nearest at 2.55 eV, where ε is 1.7 + 19i across c and −1.5 + 17i along c.", "The remaining notes are on the crystal's structure and ground state.", "The crystal lies 7 meV per atom above another structure of this formula, one built by analogy with a form of LuRhIn, in space group Pnma."]}, "run_times": {"this_property": ["Our DFT code, r²SCAN single point with independent-particle optics (9 atoms, 396 k-points, 84 empty bands): 45 min on 4 vCPUs (AMD EPYC)."]}}